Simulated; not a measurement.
{"formula": "ScMg4Zr", "space_group": "Pmmm", "property": "electric field gradients and quadrupole couplings", "method": {"name": "r²SCAN", "program": "dft", "known_error": "In our tests on 74 crystals, none a known magnet or with a U, 83 quadrupole couplings lay typically 10% from the measured ones, but small ones can be far off, and in four salts with nearly degenerate d orbitals Fe's Mössbauer splittings were mostly 1.6 to 3 times too large."}, "notes": ["The gradients are for atoms at rest. Vzz is the tensor's principal value of largest size. A coupling is the size of eQVzz/h, for the isotope's tabulated quadrupole moment Q (Stone, IAEA, INDC(NDS)-0833, 2021). A site's number counts its element's sites in the structure's order.", "The gradients are those of the magnetic state, whose order, uneven filling of the orbitals or slight distortion can give a site a gradient or an asymmetry that the structure's symmetry forbids. Where it makes a site's atoms differ, the largest is given. An NQR line leaves out the hyperfine field of that order, which would split it."], "caution": "Some of these results are doubtful; see the notes after them.", "values": {"sites": {"Sc": {"Vzz_1e21_V_per_m2": -3.43, "asymmetry": 0.21, "Vzz_axis": "along a (towards a neighbouring Sc)", "isotope": "45Sc", "quadrupole_coupling_size_MHz": 18.2, "highest_NQR_line_MHz": 3.89}, "Mg1": {"Vzz_1e21_V_per_m2": 0.88, "asymmetry": 0.54, "isotope": "25Mg", "quadrupole_coupling_size_MHz": 4.26, "highest_NQR_line_MHz": 1.21}, "Mg2": {"Vzz_1e21_V_per_m2": 1.09, "asymmetry": 0.41, "isotope": "25Mg", "quadrupole_coupling_size_MHz": 5.26, "highest_NQR_line_MHz": 1.53}, "Zr": {"Vzz_1e21_V_per_m2": -5.62, "asymmetry": 0.18, "isotope": "91Zr", "quadrupole_coupling_size_MHz": 23.9, "highest_NQR_line_MHz": 7.13}}}, "structure": {"cell": {"a": 3.129, "b": 5.02, "c": 8.7}, "sites": [["Sc", "1a", 0, 0, 0], ["Mg", "2s", 0.5, 0, 0.335], ["Mg", "2t", 0.5, 0.5, 0.1679], ["Zr", "1g", 0, 0.5, 0.5]], "relaxed_in": "r²SCAN", "starting_structure": "a calculated one from the Alexandria database"}, "ground_state": {"method": "r²SCAN", "program": "dft", "energy_above_hull_meV_per_atom": 80, "magnetic_order": "ferromagnetic", "kind_of_order_is_decided_in_this_method": false}, "notes_on_the_results": {"notes": ["At Mg1, Mg2 and Zr, a coarser mesh of k-points may change the gradient by up to a quarter, or by 0.04 × 10²¹ V/m² where it is small.", "The remaining notes are on the crystal's structure and ground state.", "The magnetic order is undecided, since the lowest states are too close to rank with confidence. DFT often gives a metal weak moments that the real one lacks, so this one's may not be real."]}, "run_times": {"this_property": ["r²SCAN single point with electric field gradients, 2 runs (6 atoms, spin-polarised): 36 s (1,350 k-points) and 59 s (2,856 k-points) on 16 vCPUs (AMD EPYC)."]}}